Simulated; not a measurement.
{"material": "amorphous SiO₂/largely crystalline HfO₂ with an oxide layer of 75% Sr and 25% La", "family": "dipole layers between amorphous silica and largely crystalline hafnia", "design": {"dopant": "La", "codopant": "Sr", "share": 75}, "added_cations_1e14_per_cm2": {"La": 1.81, "Sr": 5.44}, "method": "Learned potentials made this structure. NEP89 quenched the two films, and PET-MAD relaxed them, and then, with every mass set to 25 u, melted the middle of the stack at 5000 K, held it at 3200 K for 4.5 ps, cooled it to 1400 K in 9 ps and then to 100 K, and relaxed it. r²SCAN at 500 eV (PAW, Γ point, dipole correction) then relaxed it for up to 12 steps, towards 0.12 eV/Å. Atoms tagged 0 stayed where the potentials put them, and those tagged 2 moved as one body. The undoped stacks' and crystalline oxides' values were calculated beforehand in the DFT code, with the same PAW files. A threshold shift is the vacuum step of a blank, which is the same stack with a layer of HfO₂, less this stack's.", "check_against_measurements": "This method missed its check: for six elements, differences between mean shifts were 0.32 V off, where 0.25 was allowed and predicting no change gives 0.44. That supports a large change's direction, and not its size. The other quantities are unchecked. Measured with Sr alone, in other stacks: the most negative of five caps of unknown dose (Kirsch et al., Applied Physics Letters, 2008), whose shifts were 0.25 to 0.6 V in size (Sivasubramani et al., VLSI Symposium 2007).", "limits": "There is no silicon channel, gate metal or fixed charge, and the layer was put at the interface by hand. The potentials have no explicit long-range electrostatics. PET-MAD's energies favour large dipoles more than r²SCAN's do, so it probably exaggerates differences between layers. The slab's free faces can set its gap. The melt's height is fixed by an assumed volume for each oxide, which the added thickness mostly repeats.", "note": "This is one small glass. Its step scatters from glass to glass by 0.6 to 1.2 V, depending on the layer, so only the mean of many is a prediction. A state's shares are as the DFT code divides it among the atoms, and another division would give other shares.", "zero_of_the_shifts": "The blank only adds HfO₂ to HfO₂, which should shift nothing, yet its vacuum step lies 0.26 ± 0.05 V from that of the stack with no layer, for an unknown cause. So the zero of these shifts is unsure by about that much, and those from the blank were mostly more negative than the measured ones.", "threshold_shift_of_all_cells_V": {"mean": -1.017, "standard_error": 0.077, "cells": 128, "mean_from_the_stack_with_no_layer": -0.752}, "r2SCAN": {"vacuum_step_hafnia_less_silica_eV": -0.023, "slab_gap_eV": 3.919, "highest_filled_state_shares": {"O": 0.95, "Si": 0.0, "Hf": 0.05, "Sr": 0.0, "La": 0.0}, "lowest_empty_state_shares": {"O": 0.63, "Si": 0.11, "Hf": 0.13, "Sr": 0.08, "La": 0.06}, "threshold_shift_V": -0.927, "largest_force_left_eV_per_angstrom": 0.106, "dopants": {"La": {"effective_coordination_number": 4.73, "oxygen_bond_angstrom": 2.379, "share_of_its_oxygens_on_Si": 0.55, "share_of_its_oxygens_on_Hf": 0.36}, "Sr": {"effective_coordination_number": 5.48, "oxygen_bond_angstrom": 2.534, "share_of_its_oxygens_on_Si": 0.22, "share_of_its_oxygens_on_Hf": 0.74}}, "Si_O_Si_bridges": 44, "oxygens_on_one_Si": 8, "O_O_bonds": 0}, "structure_from_the_learned_potentials": {"cell_angstrom": [10.5, 10.5, 29.0], "elements": "O O O O Si O O Si O O O Si O O Si O O Si O O O O O O O O O O Si O Si O Si O O Si O Si O O O O Si O Si O O Si O O Si Si Si O O Si O O O O O Si Si O Si Si O Si Si Si O O O O O O O O O O Hf Hf Hf Hf Hf O Hf O O Hf Hf O O O O O O O O Hf O O O Hf Hf O Hf O O Hf Hf O Hf O O Hf O O O O O O Hf O O Hf Hf Hf O O Hf Hf Hf O Hf O O O O O O O O O Sr Sr O Sr O O O O O La O O La O Sr Sr Sr", "tags": "01000010101100001000110010110110011101110110101010101000111111100011011021212121222121112212122222112212122111122221211112211211211122221111122111111111111111111", "positions_angstrom": [[1.927, 1.31, 7.555], [7.448, 8.572, 10.136], [3.949, 4.829, 5.784], [0.362, 1.265, 5.434], [1.901, 1.433, 5.922], [4.692, 8.739, 5.3], [6.112, 6.214, 12.693], [2.369, 4.428, 5.914], [0.519, 9.407, 11.981], [0.579, 6.617, 7.357], [8.438, 9.844, 12.517], [4.589, 6.697, 13.167], [9.398, 4.539, 7.135], [5.057, 4.369, 7.984], [8.849, 8.543, 5.979], [2.846, 0.21, 5.408], [5.779, 3.6, 12.437], [0.757, 1.27, 8.671], [10.086, 7.746, 5.258], [2.122, 8.178, 5.778], [3.75, 2.44, 13.855], [8.225, 4.847, 12.328], [7.41, 8.107, 5.346], [7.438, 3.297, 8.36], [5.426, 2.529, 9.768], [5.612, 6.641, 6.593], [4.516, 7.929, 9.433], [2.046, 0.957, 11.72], [5.364, 5.053, 6.553], [0.171, 6.029, 11.936], [4.379, 2.702, 12.424], [6.166, 9.104, 7.418], [8.04, 3.655, 6.883], [0.693, 3.104, 12.37], [1.918, 7.005, 10.06], [8.839, 8.498, 9.168], [9.86, 1.13, 7.867], [6.627, 4.906, 11.908], [4.831, 1.205, 11.843], [0.191, 5.085, 9.475], [2.357, 2.89, 5.36], [9.239, 9.986, 9.771], [9.467, 5.76, 13.056], [6.804, 4.389, 6.072], [1.688, 2.518, 11.294], [1.598, 4.3, 7.369], [2.952, 9.184, 11.096], [5.981, 8.136, 6.11], [7.204, 0.799, 10.812], [1.528, 5.65, 5.159], [5.666, 1.105, 10.453], [9.491, 1.085, 6.28], [6.098, 3.82, 9.108], [8.904, 10.156, 5.828], [3.611, 9.394, 7.606], [0.962, 7.053, 5.84], [3.97, 5.662, 14.2], [1.18, 10.389, 9.474], [9.806, 7.438, 9.878], [0.991, 2.428, 9.797], [3.786, 6.793, 11.76], [8.086, 9.926, 10.95], [3.321, 7.696, 10.52], [8.875, 8.168, 7.553], [4.966, 9.235, 8.496], [0.256, 5.11, 7.873], [4.861, 8.13, 13.868], [0.433, 6.416, 10.379], [3.306, 9.262, 6.006], [1.575, 10.07, 10.992], [5.136, 10.485, 9.461], [8.444, 2.309, 6.059], [2.542, 6.585, 23.779], [5.693, 2.379, 19.252], [2.538, 1.336, 23.782], [2.453, 0.037, 20.162], [6.04, 9.025, 23.838], [0.504, 0.208, 17.847], [4.287, 1.375, 21.828], [6.106, 0.044, 20.182], [9.54, 5.214, 22.308], [4.29, 2.629, 23.412], [0.791, 7.877, 23.409], [1.221, 1.706, 16.559], [7.789, 7.878, 23.409], [5.537, 0.193, 14.628], [0.861, 6.715, 19.52], [5.912, 7.87, 19.902], [7.789, 1.378, 21.827], [0.79, 2.627, 23.41], [0.885, 1.238, 19.662], [2.541, 9.026, 23.841], [1.628, 8.565, 14.488], [0.792, 4.099, 22.021], [0.786, 1.377, 21.826], [2.54, 3.777, 23.839], [9.539, 6.582, 23.78], [7.787, 6.628, 21.825], [4.67, 7.764, 17.736], [9.229, 9.37, 17.49], [6.038, 6.584, 23.779], [9.54, 3.773, 23.833], [7.206, 8.565, 16.65], [2.542, 10.464, 22.313], [10.375, 8.798, 13.785], [6.04, 1.336, 23.782], [6.04, 5.214, 22.309], [10.387, 2.402, 15.416], [9.548, 5.831, 20.118], [7.726, 6.74, 19.736], [4.269, 1.025, 19.707], [7.79, 9.351, 22.022], [6.04, 10.464, 22.312], [9.541, 9.022, 23.833], [6.041, 3.776, 23.836], [7.694, 1.38, 19.624], [4.288, 6.626, 21.823], [7.751, 0.322, 17.943], [0.106, 8.032, 18.137], [8.145, 3.16, 18.904], [9.536, 0.545, 20.158], [4.29, 4.099, 22.022], [4.29, 7.876, 23.41], [7.511, 5.794, 17.987], [6.086, 5.354, 20.196], [7.79, 2.629, 23.41], [6.139, 9.151, 18.325], [6.372, 4.11, 18.486], [4.29, 9.349, 22.023], [2.501, 5.311, 20.17], [2.478, 4.112, 18.416], [4.269, 6.71, 19.567], [9.542, 10.464, 22.31], [0.794, 9.35, 22.023], [2.54, 5.214, 22.309], [7.79, 4.1, 22.021], [6.25, 3.816, 16.56], [2.583, 7.779, 19.491], [2.818, 2.421, 19.467], [3.168, 3.271, 11.431], [8.165, 8.535, 19.034], [9.54, 1.332, 23.782], [0.789, 6.625, 21.825], [1.077, 5.473, 17.954], [9.187, 2.616, 13.446], [2.463, 8.982, 17.353], [0.636, 2.774, 18.341], [1.962, 4.266, 14.229], [4.572, 0.019, 18.004], [6.468, 4.893, 10.284], [9.956, 4.861, 14.273], [4.317, 5.062, 18.215], [9.46, 9.575, 15.4], [7.016, 9.131, 14.439], [9.073, 7.245, 13.568], [2.581, 0.49, 15.768], [3.453, 10.191, 13.78], [2.588, 3.25, 16.551], [4.807, 1.923, 16.115], [9.49, 4.367, 17.194], [5.517, 6.141, 16.162]]}, "structure_after_r2SCAN": {"cell_angstrom": [10.5, 10.5, 29.0], "elements": "O O O O Si O O Si O O O Si O O Si O O Si O O O O O O O O O O Si O Si O Si O O Si O Si O O O O Si O Si O O Si O O Si Si Si O O Si O O O O O Si Si O Si Si O Si Si Si O O O O O O O O O O Hf Hf Hf Hf Hf O Hf O O Hf Hf O O O O O O O O Hf O O O Hf Hf O Hf O O Hf Hf O Hf O O Hf O O O O O O Hf O O Hf Hf Hf O O Hf Hf Hf O Hf O O O O O O O O O Sr Sr O Sr O O O O O La O O La O Sr Sr Sr", "tags": "01000010101100001000110010110110011101110110101010101000111111100011011021212121222121112212122222112212122111122221211112211211211122221111122111111111111111111", "positions_angstrom": [[1.927, 1.31, 7.555], [7.369, 8.625, 10.069], [3.949, 4.829, 5.784], [0.362, 1.265, 5.434], [1.901, 1.433, 5.922], [4.692, 8.739, 5.3], [6.015, 6.178, 12.647], [2.369, 4.428, 5.914], [0.497, 9.372, 11.94], [0.579, 6.617, 7.357], [8.392, 9.865, 12.442], [4.447, 6.628, 13.013], [9.398, 4.539, 7.135], [5.057, 4.369, 7.984], [8.849, 8.543, 5.979], [2.846, 0.21, 5.408], [5.703, 3.57, 12.369], [0.757, 1.27, 8.671], [10.086, 7.746, 5.258], [2.122, 8.178, 5.778], [3.619, 2.42, 13.786], [8.142, 4.796, 12.224], [7.41, 8.107, 5.346], [7.438, 3.297, 8.36], [5.39, 2.522, 9.715], [5.612, 6.641, 6.593], [4.483, 7.906, 9.376], [2.001, 0.931, 11.657], [5.364, 5.053, 6.553], [0.114, 5.989, 11.922], [4.296, 2.684, 12.39], [6.166, 9.104, 7.418], [8.04, 3.655, 6.883], [0.617, 3.061, 12.324], [1.799, 7.062, 9.987], [8.788, 8.485, 9.161], [9.86, 1.13, 7.867], [6.543, 4.88, 11.861], [4.788, 1.198, 11.802], [0.162, 5.072, 9.467], [2.357, 2.89, 5.36], [9.224, 9.968, 9.744], [9.359, 5.686, 12.995], [6.804, 4.389, 6.072], [1.643, 2.501, 11.271], [1.598, 4.3, 7.369], [2.922, 9.151, 11.035], [5.981, 8.136, 6.11], [7.194, 0.857, 10.748], [1.528, 5.65, 5.159], [5.632, 1.121, 10.43], [9.491, 1.085, 6.28], [6.087, 3.81, 9.092], [8.904, 10.156, 5.828], [3.611, 9.394, 7.606], [0.962, 7.053, 5.84], [3.811, 5.593, 14.023], [1.155, 10.364, 9.428], [9.666, 7.372, 9.897], [0.95, 2.431, 9.773], [3.712, 6.657, 11.571], [8.038, 9.96, 10.885], [3.254, 7.669, 10.425], [8.875, 8.168, 7.553], [4.966, 9.235, 8.496], [0.256, 5.11, 7.873], [4.666, 8.088, 13.647], [0.358, 6.407, 10.373], [3.306, 9.262, 6.006], [1.539, 10.036, 10.946], [5.122, 10.475, 9.459], [8.444, 2.309, 6.059], [2.186, 6.309, 23.484], [5.319, 2.071, 18.8], [2.182, 1.06, 23.487], [2.098, -0.223, 19.88], [5.684, 8.749, 23.542], [0.19, -0.024, 17.593], [3.931, 1.099, 21.532], [5.753, -0.21, 19.89], [9.185, 4.938, 22.012], [3.934, 2.353, 23.116], [0.436, 7.601, 23.114], [0.844, 1.506, 16.316], [7.433, 7.602, 23.114], [5.31, 0.089, 14.536], [0.526, 6.452, 19.254], [5.563, 7.614, 19.637], [7.434, 1.102, 21.532], [0.435, 2.351, 23.115], [0.546, 0.99, 19.394], [2.185, 8.75, 23.546], [1.399, 8.311, 14.445], [0.436, 3.823, 21.726], [0.43, 1.101, 21.53], [2.185, 3.501, 23.544], [9.183, 6.306, 23.484], [7.432, 6.352, 21.53], [4.358, 7.479, 17.458], [8.939, 9.178, 17.331], [5.683, 6.308, 23.484], [9.185, 3.497, 23.538], [6.887, 8.285, 16.387], [2.187, 10.188, 22.017], [10.213, 8.697, 13.696], [5.684, 1.06, 23.487], [5.684, 4.938, 22.013], [9.936, 2.142, 15.229], [9.203, 5.566, 19.822], [7.389, 6.495, 19.467], [3.913, 0.737, 19.418], [7.434, 9.075, 21.726], [5.684, 10.188, 22.017], [9.185, 8.746, 23.538], [5.685, 3.5, 23.541], [7.338, 1.115, 19.34], [3.932, 6.35, 21.527], [7.382, 0.077, 17.654], [-0.225, 7.805, 17.929], [7.797, 2.912, 18.692], [9.181, 0.244, 19.83], [3.934, 3.823, 21.727], [3.934, 7.6, 23.114], [7.188, 5.56, 17.722], [5.743, 5.088, 19.903], [7.435, 2.353, 23.115], [5.795, 8.885, 18.06], [6.047, 3.852, 18.22], [3.934, 9.073, 21.728], [2.153, 5.034, 19.885], [2.133, 3.874, 18.151], [3.938, 6.436, 19.271], [9.186, 10.188, 22.015], [0.438, 9.074, 21.728], [2.185, 4.938, 22.014], [7.434, 3.824, 21.725], [6.046, 3.605, 16.281], [2.258, 7.5, 19.207], [2.486, 2.134, 19.125], [3.117, 3.25, 11.358], [7.809, 8.298, 18.786], [9.185, 1.056, 23.487], [0.433, 6.349, 21.53], [0.745, 5.246, 17.662], [8.994, 2.488, 13.185], [2.131, 8.699, 17.053], [0.286, 2.549, 18.094], [1.808, 4.266, 14.176], [4.193, -0.299, 17.736], [6.408, 4.905, 10.242], [9.798, 4.764, 14.206], [3.993, 4.772, 17.922], [9.212, 9.415, 15.265], [6.833, 9.067, 14.281], [8.903, 7.169, 13.435], [2.23, 0.325, 15.523], [3.288, 10.094, 13.664], [2.209, 3.039, 16.28], [4.511, 1.762, 16.042], [9.14, 4.139, 16.944], [5.406, 5.958, 15.926]]}, "run_times": ["melt and quench of 2 cells with the learned potential PET-MAD, 64 runs (161 atoms): 2,054 to 5,359 s each on 4 vCPUs (AMD EPYC, Intel Xeon).", "r²SCAN relaxation, 128 runs (161 atoms): 134 to 1,491 s each on 16 vCPUs (AMD EPYC, Intel Xeon).", "HSE06 single point, 4 runs (161 atoms): 350 to 534 s each on 16 vCPUs (AMD EPYC)."]}